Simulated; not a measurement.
{"formula": "V3OF11", "space_group": "P1", "property": "magnetic ground state among collinear orders", "method": {"name": "r²SCAN+U+rVV10 (U = 1 eV on V)", "program": "dft", "known_error": "On oxides and halides with a U in our tests, it told rightly whether a magnet has a net moment or is an antiferromagnet in 158 of 184, missed measured ordered moments by 0.3 μB on average, and gave an order to 10 of 11 that really have none. Its competing phases and elements may have used any of our builds. Put on one zero, their energies agreed within 0.13 meV per atom in nine of ten, but about one magnetic run in fifty ended in another state."}, "notes": ["The moments are spins alone, and a site's is that within a sphere whose radius is about 0.4 of its atom's shortest bond.", "A label such as V1 counts that element's sites, in the structure's order.", "In our tests on five chlorides and bromides, the gap in r²SCAN with a U was up to 1.5 eV too narrow. We have tested no fluoride, whose gap may be several eV too narrow.", "A U can give moments to a compound with one d electron that really has none, as it does the metal SrVO₃, and VO₂, whose ions really pair."], "caution": "Some of these results are doubtful; see the notes after them.", "values": {"magnetic_order": "ferrimagnetic", "kind_of_order_is_decided_in_this_method": false, "net_moment_μB_per_formula_unit": 1.0, "magnetisation_T": 0.064, "site_moments_μB": {"V1": 0.74, "V2": -0.75, "V3": 0.04, "V4": 0.04, "V5": 0.75, "V6": 0.74, "F1": -0.04, "F3": 0.04, "F8": -0.04, "F9": -0.04, "F11": -0.05, "F12": -0.04, "F21": 0.05, "F22": -0.04}, "list_of_orders": [{"order": "spins opposed in all of the V2–V5 pairs at 3.64 Å, all of the V1–V2 pairs at 5.11 Å, none of the V1–V6 pairs at 5.11 Å and none of the V2–V6 pairs at 5.18 Å", "energy_meV_per_magnetic_atom": -3.0}, {"order": "the ground state's order (spins opposed in all of the V2–V5 pairs at 3.64 Å, all of the V1–V2 pairs at 5.11 Å, none of the V1–V6 pairs at 5.11 Å and all of the V2–V6 pairs at 5.18 Å)", "energy_meV_per_magnetic_atom": -3.0}, {"order": "spins opposed in all of the V2–V5 pairs at 3.64 Å, all of the V1–V2 pairs at 5.11 Å, all of the V1–V6 pairs at 5.11 Å and all of the V2–V6 pairs at 5.18 Å", "energy_meV_per_magnetic_atom": -3.0}, {"order": "parallel spins", "energy_meV_per_magnetic_atom": 0}]}, "structure": {"cell": {"a": 4.955, "b": 5.343, "c": 13.874, "alpha": 81.54, "beta": 89.98, "gamma": 89.99}, "sites": [["V", "1a", 0, 0, 0], ["V", "1a", 0.0216, 0.6921, 0.6685], ["V", "1a", 0.0545, 0.3033, 0.3395], ["V", "1a", 0.4862, 0.4706, 0.0063], ["V", "1a", 0.5218, 0.1922, 0.6685], ["V", "1a", 0.5409, 0.8325, 0.3332], ["O", "1a", 0.2216, 0.0464, 0.3691], ["O", "1a", 0.3192, 0.2137, 0.036], ["F", "1a", 0.1434, 0.0523, 0.8852], ["F", "1a", 0.1428, 0.3886, 0.2183], ["F", "1a", 0.1426, 0.7131, 0.5506], ["F", "1a", 0.2113, 0.3772, 0.7029], ["F", "1a", 0.2021, 0.694, 0.0353], ["F", "1a", 0.3385, 0.5267, 0.3687], ["F", "1a", 0.3323, 0.8775, 0.7025], ["F", "1a", 0.4001, 0.2152, 0.5507], ["F", "1a", 0.3987, 0.8848, 0.2183], ["F", "1a", 0.3989, 0.5552, 0.8849], ["F", "1a", 0.6438, 0.1727, 0.786], ["F", "1a", 0.6387, 0.8377, 0.4526], ["F", "1a", 0.6403, 0.5115, 0.1153], ["F", "1a", 0.7115, 0.5076, 0.6339], ["F", "1a", 0.7043, 0.8299, 0.9664], ["F", "1a", 0.736, 0.1565, 0.2998], ["F", "1a", 0.8051, 0.3238, 0.9668], ["F", "1a", 0.8364, 0.662, 0.2995], ["F", "1a", 0.8321, 0.0077, 0.6337], ["F", "1a", 0.8996, 0.3441, 0.4484], ["F", "1a", 0.9009, 0.6718, 0.7861], ["F", "1a", 0.9029, 1.0051, 0.1194]], "relaxed_in": "r²SCAN+U+rVV10 (U = 1 eV on V)", "starting_structure": "a calculated one from the Materials Project"}, "ground_state": {"method": "r²SCAN+U+rVV10", "program": "dft", "energy_above_hull_meV_per_atom": 13}, "notes_on_the_results": {"notes": ["By their coarse meshes of k-points, the list's energies can be several meV off.", "Another structure of this formula, one from the Materials Project in space group Pc, lies 7 meV per atom below the crystal.", "The magnetic order is undecided, since the lowest states are too close to rank with confidence. One of them has opposed spins and no net moment, and the values are for another. Spins are opposed in all of the V2–V5 pairs at 3.64 Å and in none of the V1–V1 pairs at 4.96 Å. The pairs that F bridges at over 140° are V–F–V at 3.64 Å (142°), all opposed.", "This is the lowest state found from 37 collinear starts. The list's distances and energies, per magnetic atom, are from rougher runs with fewer k-points, on the structure relaxed from parallel spins. With the two compared states relaxed and with the full k-points, this state lies 3.2 meV per magnetic atom below parallel spins. The list leaves out further states, from −3.0 up. The atoms that count as magnetic here are 2/3 of the V.", "The electrons with a U may settle in several states, and this is the lowest that a search found in this cell."]}}